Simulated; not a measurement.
{"material": "Cmc2₁ MoP₂(111) on P2₁/m NbSe₃(001)", "family": "joints between two conductors", "design": {"substrate": "NbSe3", "film": "MoP2", "fit": 1}, "method": "One abrupt interface between two stoichiometric slabs in vacuum, at 0 K, with the film strained to the substrate. Indices are on the axes of each space group's standard setting. Each crystal was relaxed beforehand in r²SCAN+rVV10 in VASP. The learned potential PET-MAD ranked its faces and endings, and with D3 chose the arrangement, and but for magnetic metals and some other magnets set the film's thinning and inner displacements and each slab's far face, which DFT holds as they are. r²SCAN+rVV10 in our DFT code (PAW, 480 eV, dipole correction) relaxed up to 6 Å on each side of the interface, and the same atoms of each slab alone, for up to three pairs of endings. The values are those of the pair with the highest work of separation less the cost of its two cuts, which is the potential's less what the bare slabs gain in DFT.", "check_against_measurements": {"summary": "The works were compared with published values for 30 pairs. The 6 pairs of solid elements, whose values rest on estimated surface energies, were 0.27 J/m² off (root mean square), but the 24 of a metal on a carbide, nitride or boride, mostly measured as liquid drops and then raised by 28% (the median by which the solid metals' calculated surface energies exceed their liquids' measured surface tensions), were 1.3 J/m² too high on average, and their differences hardly beat predicting none (1.15 against 1.26 J/m²). The work functions of 41 faces, nearly all of elements, were 0.31 eV off, and 0.11 eV too low on average. Works between other compounds, and the distance, are unchecked. About a fifth of the library was added after this comparison: most of its magnets, ordered alloys and semimetals, every crystal of over 24 atoms, and those with Pr, Nd or a noble gas.", "properties": {"work of separation": {"bar": "missed, with an error in a change of 1.18 J/m², against a bar of 0.45 and 1.44 for predicting no change", "least_change_taken_as_resolved": "1.45 J/m²"}, "contact potential": {"bar": "missed, with an error in a change of 0.41 eV, against a bar of 0.30 and 0.82 for predicting no change", "least_change_taken_as_resolved": "0.45 eV"}}}, "warnings": ["Nothing tests how far the two crystals would react in time, or whether this interface could be grown. Other faces, endings or oxygen contents can give very different values."], "caution": "Some of these results are doubtful; see the notes after them.", "substrate": {"formula": "NbSe3", "space_group": "P2_1/m", "lattice_lengths_A": [10.082, 3.496, 15.575], "face": "(001)", "cells_in_the_ending": 1, "outer_planes_before_relaxing": "Se₃, Nb at 0.8 Å, Nb at 2.0 Å, Se₃ at 2.6 Å", "on_the_relaxed_bare_face": "each element's outermost atom lies at a depth of 0.0 Å for Se and 1.7 Å for Nb", "bare_work_function_eV": 4.61}, "film": {"formula": "MoP2", "space_group": "Cmc2_1", "lattice_lengths_A": [3.156, 11.183, 4.99], "face": "(111)", "cells_in_the_ending": 1, "outer_planes_before_relaxing": "MoP₂, P at 0.5 Å, Mo at 1.0 Å, P at 1.4 Å", "on_the_relaxed_bare_face": "each element's outermost atom lies at a depth of 0.0 Å for P and 0.3 Å for Mo", "note": "The lattice lengths are the unstrained crystal's, and the bare levels the strained film's.", "bare_work_function_eV": 4.87}, "fit": "4 cells of MoP₂(111) on 4 of NbSe₃(001), with [10-1] along [1-20], in 141.0 Å² and 216 atoms; the film is strained by +3.9% and −0.1% in the plane and −0.4% along its normal", "values": {"work_of_separation_J_per_m2": 0.92, "shortest_distance_across_A": 2.37, "contact_potential_eV": 0.26}, "standard_errors": {"work_of_separation_J_per_m2": 0.06, "contact_potential_eV": 0.36, "shortest_distance_across_A": 0.01}, "definitions": {"work_of_separation_J_per_m2": "The energy to part the interface into two relaxed slabs, with the film still strained.", "shortest_distance_across_A": "The shortest distance between an atom of the substrate and one of the film.", "contact_potential_eV": "The film's work function less the substrate's, on the bare faces that join.", "standard_errors": "Rough allowances for tied endings, a field in a slab, charge in r²SCAN's bands or a semimetal's gap on the k-mesh. They aren't statistical, and leave out the method's own error."}, "search": ["the learned potential PET-MAD, with D3's dispersion, relaxed 32 placings of 2 pairs of endings, and has a work of separation of 0.95 J/m² for this one", "NbSe₃ ends, before relaxing and in one cell of its face, in Se₃, Nb at 0.8 Å, Nb at 2.0 Å, Se₃ at 2.6 Å", "MoP₂ ends, before relaxing and in one cell of its face, in MoP₂, P at 0.5 Å, Mo at 1.0 Å, P at 1.4 Å"], "other_endings": ["in the same DFT with NbSe₃ ending in Se, Se₂ at 0.5 Å, Nb at 1.0 Å, Nb at 2.3 Å, which ranks 0.12 J/m² behind: contact potential −0.47 eV and work of separation 0.80 J/m², with a bare work function of 5.33 eV for NbSe₃ and P–Se nearest across (its joined cell's furthest atom, of Se, moved 0.48 Å)", "another pair of endings ties with the first, in this ranking or in the potential's alone, so its values could have come first"], "bonding": "shortest distance across 2.37 Å (P–Se, the film's atom first); contacts within 1.17 times their covalent radii and 0.7 Å of both atoms' shortest: P–Se 2.8 per nm² at 2.37–2.59 Å, Mo–Se 5.0 per nm² at 2.59–3.01 Å, P–Nb 0.7 per nm² at 2.73 Å", "structure": {"cell_A": [[6.992, 10.082, 0.0], [-6.992, 10.082, 0.0], [0.0, 0.0, 40.32]], "symbols": "Se Se Se Nb Nb Se Se Se Se Se Se Nb Nb Se Se Se Se Se Se Nb Nb Se Se Se Se Se Se Nb Nb Se Se Se Se Se Se Nb Nb Se Se Se Se Se Se Nb Nb Se Se Se Se Se Se Nb Nb Se Se Se Se Se Se Nb Nb Se Se Se Se Se Se Nb Nb Se Se Se Se Se Se Nb Nb Se Se Se Se Se Se Nb Nb Se Se Se Se Se Se Nb Nb Se Se Se P Mo P P Mo P P Mo P P Mo P P Mo P P Mo P P Mo P P Mo P P Mo P P Mo P P Mo P P Mo P P Mo P P Mo P P Mo P P Mo P P Mo P P Mo P P Mo P P Mo P P Mo P P Mo P P Mo P P Mo P P Mo P P Mo P P Mo P P Mo P P Mo P P Mo P P Mo P P Mo P P Mo P P Mo P P Mo P P Mo P P Mo P P Mo P P Mo P P Mo P", "substrate_atoms": 96, "positions_from_the_learned_potential_A": [[-0.87, 11.88, 6.83], [-0.88, 18.85, 7.47], [-2.62, 16.0, 7.6], [-2.62, 10.63, 8.24], [-0.87, 16.87, 9.37], [-0.87, 11.57, 9.96], [-2.62, 14.91, 9.77], [4.37, 8.61, 10.17], [-0.87, 16.83, 12.13], [-0.87, 10.55, 12.43], [-2.62, 13.94, 12.43], [4.37, 8.59, 12.89], [-0.87, 14.82, 14.19], [6.12, 9.47, 14.65], [4.37, 6.62, 14.82], [-2.62, 13.08, 15.22], [-0.9, 15.02, 17.25], [4.31, 7.91, 17.64], [-0.86, 11.44, 17.27], [-2.59, 13.14, 18.08], [-0.78, 17.21, 19.2], [4.33, 8.77, 20.5], [-0.93, 12.38, 20.06], [-2.62, 15.34, 20.04], [-4.37, 11.88, 6.83], [2.62, 8.77, 7.47], [0.87, 5.92, 7.6], [-6.12, 10.63, 8.24], [2.62, 6.79, 9.37], [-4.37, 11.57, 9.96], [0.88, 4.83, 9.77], [0.88, 8.61, 10.17], [2.62, 6.74, 12.13], [-4.37, 10.55, 12.43], [0.87, 3.86, 12.43], [0.87, 8.59, 12.89], [2.62, 4.74, 14.19], [2.62, 9.47, 14.65], [0.87, 6.62, 14.82], [0.87, 3.0, 15.22], [2.67, 4.94, 17.23], [0.91, 7.9, 17.39], [-4.36, 11.43, 17.2], [0.95, 3.14, 17.97], [2.46, 7.16, 19.29], [0.92, 9.22, 19.69], [-4.34, 12.11, 19.76], [0.89, 5.16, 19.9], [2.62, 11.88, 6.83], [-4.37, 8.77, 7.47], [0.87, 16.0, 7.6], [0.87, 10.63, 8.24], [-4.37, 6.79, 9.37], [2.62, 11.57, 9.96], [0.88, 14.91, 9.77], [0.88, 18.69, 10.17], [-4.37, 6.74, 12.13], [2.62, 10.55, 12.43], [0.87, 13.94, 12.43], [0.87, 18.67, 12.89], [2.62, 14.82, 14.19], [-4.37, 9.47, 14.65], [0.87, 16.71, 14.82], [0.87, 13.08, 15.22], [2.58, 15.04, 17.13], [0.79, 18.01, 17.24], [2.64, 11.44, 17.39], [0.83, 13.2, 18.09], [-4.52, 7.09, 18.93], [-6.02, 9.02, 19.76], [2.59, 12.34, 20.01], [0.92, 15.33, 19.79], [-0.87, 1.8, 6.83], [-0.88, 8.77, 7.47], [-2.62, 5.92, 7.6], [4.37, 10.63, 8.24], [-0.87, 6.79, 9.37], [-0.87, 1.49, 9.96], [-2.62, 4.83, 9.77], [-2.62, 8.61, 10.17], [-0.87, 6.74, 12.13], [6.12, 10.55, 12.43], [-2.62, 3.86, 12.43], [-2.62, 8.59, 12.89], [-0.87, 4.74, 14.19], [-0.87, 9.47, 14.65], [-2.62, 6.62, 14.82], [4.37, 13.08, 15.22], [-0.85, 4.94, 17.13], [-2.54, 7.98, 17.43], [-0.88, 1.3, 17.38], [4.32, 13.26, 17.98], [-0.68, 7.11, 19.23], [-2.72, 8.84, 19.67], [-0.87, 2.04, 19.6], [-2.59, 5.25, 19.76], [2.85, 11.69, 33.49], [1.72, 9.71, 32.99], [-0.75, 9.48, 32.71], [1.32, 7.26, 32.68], [1.04, 12.77, 32.32], [4.0, 9.08, 32.29], [1.48, 10.69, 30.94], [0.2, 8.49, 30.61], [1.24, 13.54, 30.09], [3.32, 11.18, 29.86], [-0.5, 11.64, 29.82], [2.46, 8.04, 29.64], [-0.05, 9.63, 28.43], [2.18, 12.46, 28.06], [4.98, 9.92, 27.49], [1.77, 10.08, 27.3], [3.22, 8.03, 27.25], [4.43, 11.98, 27.04], [-1.55, 8.54, 25.85], [0.69, 11.39, 25.46], [3.44, 8.86, 24.95], [0.24, 9.01, 24.69], [1.73, 6.96, 24.67], [2.94, 10.92, 24.44], [0.38, 12.49, 23.19], [-0.8, 10.27, 22.93], [2.0, 7.72, 22.3], [2.36, 13.01, 22.28], [3.7, 10.97, 22.17], [1.42, 9.8, 21.96], [-0.65, 6.65, 33.49], [-1.77, 4.67, 32.99], [2.75, 14.52, 32.71], [4.82, 12.3, 32.68], [-2.46, 7.73, 32.32], [0.5, 4.04, 32.29], [-2.01, 5.65, 30.94], [3.7, 13.54, 30.61], [-2.25, 8.5, 30.09], [-0.18, 6.14, 29.86], [-4.0, 6.59, 29.82], [-1.03, 3.0, 29.64], [3.44, 14.67, 28.43], [-1.31, 7.42, 28.06], [1.48, 4.88, 27.49], [-1.73, 5.04, 27.3], [-0.28, 2.99, 27.25], [0.94, 6.93, 27.04], [1.95, 13.57, 25.86], [-2.81, 6.36, 25.47], [-0.04, 3.81, 24.95], [3.75, 14.08, 24.74], [5.22, 12.03, 24.66], [-0.56, 5.87, 24.49], [-3.08, 7.46, 23.13], [2.71, 15.34, 22.98], [-1.48, 2.69, 22.28], [-1.12, 7.91, 22.1], [0.22, 5.99, 22.21], [-2.02, 4.85, 22.02], [-5.89, 9.17, 33.49], [-0.03, 17.27, 32.99], [4.5, 6.96, 32.71], [-0.42, 14.82, 32.68], [6.28, 10.25, 32.32], [2.25, 16.65, 32.29], [-0.26, 18.25, 30.94], [-1.55, 16.06, 30.61], [-0.51, 0.93, 30.09], [-5.42, 8.66, 29.86], [4.74, 9.11, 29.82], [0.71, 15.61, 29.64], [-1.8, 17.19, 28.43], [-6.56, 9.94, 28.06], [-3.76, 7.4, 27.49], [0.02, 17.64, 27.3], [1.47, 15.6, 27.25], [-4.31, 9.45, 27.04], [3.69, 6.02, 25.86], [5.92, 8.86, 25.48], [1.71, 16.41, 24.93], [-1.47, 16.58, 24.75], [-0.01, 14.52, 24.7], [-5.81, 8.39, 24.43], [5.68, 10.03, 23.24], [4.42, 7.83, 22.96], [0.27, 15.32, 22.36], [-6.35, 10.5, 22.38], [-5.07, 8.55, 22.2], [-0.3, 17.39, 21.87], [-2.39, 14.22, 33.49], [-3.52, 12.23, 32.99], [1.0, 1.92, 32.71], [-3.92, 9.78, 32.68], [2.78, 5.21, 32.32], [-1.25, 11.6, 32.29], [-3.76, 13.21, 30.94], [-5.04, 11.01, 30.61], [2.99, 5.98, 30.09], [-1.93, 13.7, 29.86], [1.25, 4.07, 29.82], [-2.78, 10.56, 29.64], [-5.3, 12.15, 28.43], [-3.06, 14.98, 28.06], [-0.27, 12.44, 27.49], [-3.48, 12.6, 27.3], [-2.03, 10.55, 27.25], [-0.81, 14.5, 27.04], [0.18, 0.98, 25.87], [2.44, 3.83, 25.48], [-1.78, 11.34, 24.92], [-4.99, 11.53, 24.75], [-3.5, 9.49, 24.66], [-2.28, 13.42, 24.49], [2.14, 4.93, 23.23], [0.96, 2.73, 23.0], [-3.25, 10.29, 22.33], [-2.86, 15.59, 22.44], [-1.51, 13.66, 22.22], [-3.76, 12.45, 22.05]], "relaxed_positions_A": [[-0.87, 11.88, 6.83], [-0.88, 18.85, 7.47], [-2.62, 16.0, 7.6], [-2.62, 10.63, 8.24], [-0.87, 16.87, 9.37], [-0.87, 11.57, 9.96], [-2.62, 14.91, 9.77], [4.37, 8.61, 10.17], [-0.87, 16.83, 12.13], [-0.87, 10.55, 12.43], [-2.62, 13.94, 12.43], [4.37, 8.59, 12.89], [-0.87, 14.82, 14.19], [6.12, 9.47, 14.65], [4.37, 6.62, 14.82], [-2.62, 13.08, 15.22], [-0.94, 15.03, 17.28], [4.37, 8.2, 17.54], [-0.87, 11.41, 17.32], [-2.61, 13.13, 18.1], [-0.92, 17.17, 19.23], [4.23, 8.74, 20.57], [-1.0, 12.42, 20.14], [-2.69, 15.33, 20.03], [-4.37, 11.88, 6.83], [2.62, 8.77, 7.47], [0.87, 5.92, 7.6], [-6.12, 10.63, 8.24], [2.62, 6.79, 9.37], [-4.37, 11.57, 9.96], [0.88, 4.83, 9.77], [0.88, 8.61, 10.17], [2.62, 6.74, 12.13], [-4.37, 10.55, 12.43], [0.87, 3.86, 12.43], [0.87, 8.59, 12.89], [2.62, 4.74, 14.19], [2.62, 9.47, 14.65], [0.87, 6.62, 14.82], [0.87, 3.0, 15.22], [2.68, 4.97, 17.24], [0.89, 7.97, 17.31], [-4.37, 11.43, 17.22], [0.94, 3.17, 17.97], [2.71, 7.18, 19.02], [0.91, 9.02, 19.65], [-4.4, 12.08, 19.76], [0.86, 5.25, 19.99], [2.62, 11.88, 6.83], [-4.37, 8.77, 7.47], [0.87, 16.0, 7.6], [0.87, 10.63, 8.24], [-4.37, 6.79, 9.37], [2.62, 11.57, 9.96], [0.88, 14.91, 9.77], [0.88, 18.69, 10.17], [-4.37, 6.74, 12.13], [2.62, 10.55, 12.43], [0.87, 13.94, 12.43], [0.87, 18.67, 12.89], [2.62, 14.82, 14.19], [-4.37, 9.47, 14.65], [0.87, 16.71, 14.82], [0.87, 13.08, 15.22], [2.54, 15.01, 17.16], [0.77, 18.02, 17.27], [2.61, 11.41, 17.43], [0.76, 13.21, 18.1], [-4.57, 7.04, 18.98], [-6.09, 8.97, 19.76], [2.64, 12.18, 19.78], [0.89, 15.32, 19.9], [-0.87, 1.8, 6.83], [-0.88, 8.77, 7.47], [-2.62, 5.92, 7.6], [4.37, 10.63, 8.24], [-0.87, 6.79, 9.37], [-0.87, 1.49, 9.96], [-2.62, 4.83, 9.77], [-2.62, 8.61, 10.17], [-0.87, 6.74, 12.13], [6.12, 10.55, 12.43], [-2.62, 3.86, 12.43], [-2.62, 8.59, 12.89], [-0.87, 4.74, 14.19], [-0.87, 9.47, 14.65], [-2.62, 6.62, 14.82], [4.37, 13.08, 15.22], [-0.85, 4.96, 17.14], [-2.61, 7.96, 17.44], [-0.86, 1.29, 17.41], [4.37, 13.26, 17.96], [-0.73, 7.01, 19.09], [-2.67, 8.76, 19.73], [-0.85, 2.09, 19.64], [-2.63, 5.22, 19.78], [2.62, 11.78, 33.6], [1.5, 9.79, 33.1], [-0.97, 9.56, 32.83], [1.1, 7.34, 32.79], [0.81, 12.85, 32.44], [3.77, 9.17, 32.4], [1.26, 10.77, 31.06], [-0.02, 8.58, 30.73], [1.01, 13.62, 30.21], [3.09, 11.26, 29.98], [-0.73, 11.72, 29.94], [2.24, 8.13, 29.75], [-0.28, 9.71, 28.54], [1.96, 12.55, 28.17], [4.75, 10.0, 27.61], [1.54, 10.16, 27.42], [2.99, 8.12, 27.37], [4.21, 12.06, 27.15], [-1.78, 8.61, 25.97], [0.45, 11.48, 25.59], [3.23, 8.95, 25.07], [0.03, 9.1, 24.84], [1.54, 7.05, 24.8], [2.72, 11.01, 24.58], [0.16, 12.56, 23.29], [-1.02, 10.37, 23.04], [1.74, 7.82, 22.49], [2.14, 13.06, 22.45], [3.46, 11.08, 22.29], [1.2, 9.89, 22.08], [-0.87, 6.74, 33.6], [-2.0, 4.75, 33.1], [2.52, 14.6, 32.83], [4.59, 12.38, 32.79], [-2.69, 7.81, 32.44], [0.27, 4.13, 32.4], [-2.24, 5.73, 31.06], [3.47, 13.62, 30.73], [-2.48, 8.58, 30.21], [-0.41, 6.22, 29.98], [-4.22, 6.68, 29.94], [-1.26, 3.08, 29.75], [3.22, 14.75, 28.54], [-1.54, 7.5, 28.17], [1.25, 4.96, 27.61], [-1.96, 5.12, 27.42], [-0.5, 3.07, 27.37], [0.71, 7.02, 27.15], [1.73, 13.65, 25.98], [-3.05, 6.44, 25.58], [-0.24, 3.88, 25.05], [3.53, 14.15, 24.85], [5.02, 12.1, 24.77], [-0.78, 5.95, 24.59], [-3.34, 7.54, 23.24], [2.47, 15.42, 23.06], [-1.73, 2.74, 22.37], [-1.33, 8.01, 22.37], [0.03, 6.09, 22.29], [-2.22, 4.88, 22.09], [-6.12, 9.26, 33.6], [-0.25, 17.35, 33.1], [4.27, 7.04, 32.83], [-0.65, 14.9, 32.79], [6.05, 10.33, 32.44], [2.02, 16.73, 32.4], [-0.49, 18.33, 31.06], [-1.77, 16.14, 30.73], [-0.73, 1.02, 30.21], [-5.65, 8.74, 29.98], [4.52, 9.2, 29.94], [0.49, 15.69, 29.75], [-2.03, 17.27, 28.54], [-6.78, 10.03, 28.17], [-3.99, 7.48, 27.61], [-0.21, 17.72, 27.42], [1.24, 15.68, 27.37], [-4.53, 9.54, 27.15], [3.48, 6.1, 25.98], [5.68, 8.96, 25.59], [1.5, 16.49, 25.04], [-1.68, 16.66, 24.86], [-0.22, 14.61, 24.81], [-6.02, 8.48, 24.57], [5.42, 10.08, 23.31], [4.19, 7.91, 23.05], [-0.0, 15.37, 22.47], [-6.57, 10.57, 22.48], [-5.27, 8.62, 22.3], [-0.53, 17.41, 21.92], [-2.62, 14.3, 33.6], [-3.75, 12.31, 33.1], [0.77, 2.0, 32.83], [-4.15, 9.86, 32.79], [2.56, 5.29, 32.44], [-1.48, 11.69, 32.4], [-3.99, 13.29, 31.06], [-5.27, 11.1, 30.73], [2.76, 6.06, 30.21], [-2.15, 13.78, 29.98], [1.02, 4.16, 29.94], [-3.01, 10.65, 29.75], [-5.52, 12.23, 28.54], [-3.29, 15.07, 28.17], [-0.49, 12.52, 27.61], [-3.7, 12.68, 27.42], [-2.25, 10.64, 27.37], [-1.04, 14.58, 27.15], [-0.03, 1.05, 25.98], [2.2, 3.92, 25.6], [-1.99, 11.43, 25.04], [-5.2, 11.62, 24.86], [-3.7, 9.58, 24.77], [-2.5, 13.5, 24.61], [1.91, 4.98, 23.31], [0.73, 2.82, 23.09], [-3.49, 10.35, 22.42], [-3.09, 15.65, 22.57], [-1.73, 13.69, 22.31], [-4.01, 12.5, 22.1]], "largest_force_eV_per_A": 0.034}, "notes_on_the_results": {"warnings": ["Alone, the slab of NbSe₃ has rearranged, moving an atom of Se by 1.4 Å. Its bare levels are that slab's, and the work is measured against it."]}, "run_times": ["structure search with the learned potential PET-MAD and D3 (216 atoms): 429 s on 16 vCPUs (AMD EPYC).", "r²SCAN+rVV10 relaxation of a slab in our DFT code, 6 runs (96 to 216 atoms): 127 to 2,725 s each on 16 vCPUs (AMD EPYC, Intel Xeon).", "r²SCAN+rVV10 single point of a slab in our DFT code, 2 runs (216 atoms): 454 to 553 s each on 60 vCPUs (Intel Xeon).", "r²SCAN+rVV10 single point of a slab in our DFT code, 3 runs (96 to 120 atoms): 108 to 187 s each on 16 vCPUs (AMD EPYC)."]}